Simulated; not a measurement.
{"formula": "MnF4", "space_group": "C2/c", "property": "magnetic ground state among collinear orders", "method": {"name": "r²SCAN+U+rVV10 (U = 1.7 eV on Mn)", "program": "dft", "known_error": "On oxides and halides with a U in our tests, it told rightly whether a magnet has a net moment or is an antiferromagnet in 158 of 184, missed measured ordered moments by 0.3 μB on average, and gave an order to 10 of 11 that really have none. Its competing phases and elements may have used any of our builds. Put on one zero, their energies agreed within 0.13 meV per atom in nine of ten, but about one magnetic run in fifty ended in another state."}, "notes": ["The moments are spins alone, and a site's is that within a sphere whose radius is about 0.4 of its atom's shortest bond.", "A label such as Mn1 counts that element's sites, in the structure's order.", "In our tests on five chlorides and bromides, the gap in r²SCAN with a U was up to 1.5 eV too narrow. We have tested no fluoride, whose gap may be several eV too narrow."], "caution": "Some of these results are doubtful; see the notes after them.", "structure": {"cell": {"a": 14.159, "b": 9.477, "c": 6.969, "beta": 102.03}, "sites": [["Mn", "8f", 0.0019, 0.2564, 0.4975], ["Mn", "8f", 0.1889, 0.0019, 0.617], ["F", "4e", 0, 0.1775, 0.25], ["F", "4e", 0, 0.6804, 0.25], ["F", "8f", 0.0627, 0.3991, 0.1043], ["F", "8f", 0.0653, 0.0882, 0.6081], ["F", "8f", 0.1118, 0.3318, 0.5035], ["F", "8f", 0.1155, 0.1573, 0.0051], ["F", "8f", 0.1818, 0.0704, 0.3631], ["F", "8f", 0.2072, 0.4119, 0.8832], ["F", "8f", 0.2444, 0.1522, 0.7167]], "relaxed_in": "r²SCAN+U+rVV10 (U = 1.7 eV on Mn)", "starting_structure": "a guess, made by putting other elements into another crystal's structure, and relaxing or resizing it with learned potentials"}, "values": {"magnetic_order": "antiferromagnetic", "kind_of_order_is_decided_in_this_method": true, "net_moment_μB_per_formula_unit": 0.0, "site_moments_μB": {"Mn1": [2.34, -2.34], "Mn2": [2.35, -2.35], "F3": [0.08, -0.08], "F5": [0.07, -0.07], "F8": [0.08, -0.08], "F9": [0.08, -0.08]}, "list_of_orders": [{"order": "the ground state's order (spins opposed in all of the Mn1–Mn1 pairs at 3.44 Å, all at 3.53 Å, none of the Mn1–Mn2 pairs at 3.55 Å, all at 3.61 Å, all at 5.16 Å and 1/3 at 5.19 Å)", "energy_meV_per_magnetic_atom": -1.8}, {"order": "spins opposed in none of the Mn1–Mn1 pairs at 3.44 Å, none at 3.53 Å, all of the Mn1–Mn2 pairs at 3.55 Å, all at 3.61 Å, half at 5.16 Å and 1/3 at 5.19 Å", "energy_meV_per_magnetic_atom": -1.8}, {"order": "spins opposed in all of the Mn1–Mn1 pairs at 3.44 Å, all at 3.53 Å, none of the Mn1–Mn2 pairs at 3.55 Å, all at 3.61 Å, half at 5.16 Å and 1/3 at 5.19 Å", "energy_meV_per_magnetic_atom": -1.6}, {"order": "parallel spins", "energy_meV_per_magnetic_atom": 0}]}, "ground_state": {"method": "r²SCAN+U+rVV10", "program": "dft", "energy_above_hull_meV_per_atom": 12}, "notes_on_the_results": {"notes": ["By their coarse meshes of k-points, the list's energies can be several meV off.", "The crystal lies 12 meV per atom above another structure of this formula, one from the Materials Project in space group I4_1/a.", "Spins are opposed in all of the Mn1–Mn1 pairs at 3.44 Å and in none of the Mn2–Mn2 pairs at 3.48 Å. The pairs that F bridges at over 140° are Mn–F–Mn at 3.53 Å (143°) and 3.61 Å (143°), all opposed.", "This is the lowest state found from 54 collinear starts. The list's distances and energies, per Mn, are from rougher runs with fewer k-points, on the structure relaxed from parallel spins. With the two compared states relaxed and with the full k-points, this state lies 2.0 meV per Mn below parallel spins. The list leaves out further states, from −1.6 up."]}}